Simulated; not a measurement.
{"formula": "Ba3Ir2Ga4", "space_group": "C2/m", "property": "Bader charges", "method": {"name": "r²SCAN, with Bader's analysis of the density", "program": "our DFT code", "known_error": "In our tests on over 100 crystals, our DFT code's and VASP's mean charges of an element differed by 0.01 e in the median, and by about 0.3 e at most, in perchlorates, where our DFT code's match a calculation with all the electrons."}, "notes": ["Sites are numbered by element in the order of the structure's list, and are given only where an element's atoms differ by 0.05 e or more.", "A Bader charge is not an oxidation state: in a salt it's usually smaller, and in an alloy it also counts how the atoms share the space.", "Our own script averages the atoms' charges, and gives any maximum of the density on a bond between two like atoms of a non-metal or metalloid to those atoms.", "Electrons between the atoms, as in an electride, count as an atom's unless the density has a maximum there.", "The values leave out spin–orbit coupling."], "structure": {"cell": {"a": 12.181, "b": 4.616, "c": 8.602, "beta": 102.72}, "sites": [["Ba", "2a", 0, 0, 0], ["Ba", "4i", 0.397, 0, 0.3096], ["Ir", "4i", 0.299, 0, 0.6353], ["Ga", "4i", 0.1355, 0, 0.3977], ["Ga", "4i", 0.2814, 0, 0.9122]], "relaxed_in": "r²SCAN", "starting_structure": "a calculated one from the Alexandria database"}, "values": {"mean_charges_e": {"Ba": 1.17, "Ir": -1.29, "Ga": -0.23}, "charges_of_unlike_sites_e": {"Ga1": -0.02, "Ga2": -0.44}, "mean_basin_volumes_Å3": {"Ba": 28.0, "Ir": 27.5, "Ga": 24.2}}, "ground_state": {"method": "r²SCAN", "program": "our DFT code", "energy_above_hull_meV_per_atom": 79, "magnetic_order": "none"}, "run_times": {"this_property": ["Our DFT code, r²SCAN single point with Bader charges (9 atoms, 432 k-points): 17 s on 16 vCPUs (AMD EPYC)."]}}